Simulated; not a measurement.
{"formula": "ZnSnSbAs", "space_group": "R3m", "property": "second-order optical susceptibility", "method": {"name": "r²SCAN perturbation theory to third order, for the electrons at low frequency with the ions held, on the structure from r²SCAN+rVV10", "program": "The DFT code, with our own scripts for the figures over directions", "known_error": "The error of these figures isn't known, since our tests against measurement counted no such run."}, "notes": ["The response has local fields but no excitons, and keeps r²SCAN's own gap, which is about 0.1 eV on its k-mesh, though a mesh can miss the band edges."], "caution": "Some of these results are doubtful; see the notes after them.", "structure": {"cell": {"a": 4.262, "c": 21.247}, "sites": [["Zn", "3a", 0, 0, 0], ["Sn", "3a", 0, 0, 0.4716], ["Sb", "3a", 0, 0, 0.8686], ["As", "3a", 0, 0, 0.3502]], "relaxed_in": "r²SCAN+rVV10", "starting_structure": "a calculated one from the Alexandria database"}, "values": {"powder_d_pm_per_V": null, "largest_d_with_pump_and_harmonic_polarised_alike_pm_per_V": null}, "ground_state": {"method": "r²SCAN+rVV10", "program": "dft", "energy_above_hull_meV_per_atom": 40, "magnetic_order": "none"}, "notes_on_the_results": {"notes": ["This run failed a check, so its figures are only in these notes, as calculated, and aren't given as values. In r²SCAN+rVV10 the gap is only 0.10 eV, under our limit of 0.3 eV, below which a response of third order may be far off. In r²SCAN+rVV10 the least direct gap is only 0.34 eV, under our limit of 0.7 eV, below which a response of third order depends strongly on the gap, and may not be converged.", "d = χ⁽²⁾/2 in pm/V, with x along a and z along c: d₂₂ = +366, d₃₁ = +271, d₃₃ = −130, and symmetry gives the rest.", "Kurtz and Perry's root mean square over orientations, as for a powder, is 359 pm/V. With the pump and its harmonic polarised alike, d reaches 547 pm/V, at θ = 67° from z and φ = −30° from x.", "The electrons' refractive index at low frequency is 3.935 for light polarised across c and 3.894 along it. Miller's ratio, the powder's d over the cube of the mean susceptibility of 14.4, is 0.121 pm/V. The run bounds its own numerical error at 0.27 pm/V in an entry of d.", "Spin–orbit coupling, which this response leaves out, closes the crystal's calculated gap, and if it closes the real one these values don't hold.", "The remaining notes are on the crystal's structure and ground state.", "In r²SCAN+rVV10, a gap as narrow as this crystal's is often half the real one, or less."]}, "run_times": {"this_property": ["r²SCAN DFPT Raman tensors and χ⁽²⁾ with their ground state (4 atoms, 6×6×6 k-mesh, 10×10×10 k-mesh for the density and further k-points of its own for the field's response): 12 min on 16 vCPUs (AMD EPYC)."]}}